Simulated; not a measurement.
{"formula": "La2Ti4O11", "space_group": "C2/c", "property": "relaxed structure and formation energy", "method": {"name": "r²SCAN", "program": "dft", "known_error": "On oxides and halides in our tests, it missed measured formation enthalpies by 0.07 eV per atom and volumes by 1% on average. Its competing phases and elements may have used one too. Put on one zero, their energies agreed within 0.13 meV per atom in nine of ten, but about one magnetic run in fifty ended in another state."}, "notes": ["A learned potential took the relaxation's first steps, and DFT finished it. No distortion of lower symmetry was looked for, except any that an order of spins or orbitals brings, so the crystal may be unstable against one.", "The hull is built from a list of measured and predicted phases of these elements, in the same method. Most of those were relaxed by a learned potential and then loosely by DFT, which in a few left the potential's cell as it was.", "In our tests the cohesive energies of 22 transition metals missed by 0.4 eV per atom on average, and a compound carries its elements' errors in proportion.", "A label such as Ti1 counts that element's sites, in the structure's order.", "The formation energy is relative to double hcp La, ω-Ti (lower in r²SCAN than its usual form) and O₂ molecules.", "Our list of phases has no other structure of this formula, so none was compared.", "In a wide-gap oxide of Ti, V, Nb, Ta, Mo or W, the gap in r²SCAN is typically 0 to 15% below the measured edge of absorption, by our tests."], "values": {"formation_energy_eV_per_atom": -3.536, "energy_above_hull_meV_per_atom": 0, "cohesive_energy_eV_per_atom": 6.94, "band_gap_eV": 3.64, "gap_is_direct": false, "least_direct_gap_eV": 3.67, "density_g_per_cm3": 4.98, "volume_Å3_per_atom": 12.65, "magnetic_order": "none", "dimensions_of_bonding": 3, "is_polar": false, "nearest_neighbours_Å": {"Ti–O": 1.76, "La–O": 2.4}, "neighbours": {"La": "8 O at 2.40 to 2.77 Å", "Ti1": "6 O at 1.88 to 2.15 Å [TiO₆ octahedron, uneven bonds, angles 76 to 104°]", "Ti2": "6 O (5 at 1.76 to 2.06 and 1 at 2.39 Å) [TiO₆ octahedron, uneven bonds, angles 75 to 106°]", "O1": "4 Ti (2 at 2.06 and 2 at 2.15 Å)", "O2": "3 Ti (1 at 1.92, 1 at 2.02 and 1 at 2.39 Å, the nearest two 148° apart) and 1 La at 2.74 Å", "O3": "2 Ti at 1.88 and 1.93 Å (100° apart) and 1 La at 2.47 Å", "O4": "2 Ti at 1.92 and 1.96 Å (107° apart) and 2 La at 2.40 and 2.77 Å", "O5": "2 Ti at 1.86 and 2.05 Å (107° apart) and 2 La at 2.43 and 2.63 Å", "O6": "1 Ti at 1.76 Å and 2 La at 2.42 and 2.45 Å"}, "shortest_distances_of_other_pairs_Å": {"Ti–Ti": 2.87, "La–Ti": 3.41}, "lowest_mixture_of_other_formulas": [{"formula": "La2Ti2O7", "space_group": "P2_1", "share_of_atoms": 0.647, "formation_energy_eV_per_atom": -3.639, "structure_is_from": "the Materials Project"}, {"formula": "TiO2", "space_group": "I4_1/amd", "share_of_atoms": 0.353, "formation_energy_eV_per_atom": -3.326, "structure_is_from": "the Materials Project"}], "energy_above_that_mixture_meV_per_atom": -7}, "structure": {"cell": {"a": 13.886, "b": 5.088, "c": 12.91, "beta": 109.36}, "sites": [["La", "8f", 0.1979, 0.0058, 0.0965], ["Ti", "8f", 0.0299, 0.4535, 0.9029], ["Ti", "8f", 0.1071, 0.0488, 0.3114], ["O", "4e", 0, 0.3391, 0.25], ["O", "8f", 0.0428, 0.1478, 0.6696], ["O", "8f", 0.0673, 0.3546, 0.0556], ["O", "8f", 0.1352, 0.2721, 0.438], ["O", "8f", 0.155, 0.2368, 0.9042], ["O", "8f", 0.2161, 0.1476, 0.2808]], "relaxed_in": "r²SCAN", "before_relaxation": {"source": "a guess, made by putting other elements into another crystal's structure, and relaxing or resizing it with learned potentials", "space_group": "C2/c", "cell": {"a": 13.749, "b": 5.105, "c": 12.876, "beta": 108.83}, "sites": [["La", "8f", 0.1967, 0.0039, 0.0955], ["Ti", "8f", 0.0301, 0.4518, 0.9023], ["Ti", "8f", 0.107, 0.05, 0.311], ["O", "4e", 0, 0.3427, 0.25], ["O", "8f", 0.0426, 0.1433, 0.6691], ["O", "8f", 0.0678, 0.3565, 0.0559], ["O", "8f", 0.136, 0.2747, 0.4373], ["O", "8f", 0.1557, 0.2343, 0.9036], ["O", "8f", 0.2168, 0.1492, 0.2796]]}}, "notes_on_the_results": {"notes": ["Through its 8 O, La shares edges with 2 La and 5 Ti, and corners with 2 La and 5 Ti. Through its 6 O, Ti1 shares edges with 2 La and 3 Ti, and corners with 3 La and 3 Ti (Ti–O–Ti 121 to 148°). Through its 6 O, Ti2 shares a face with 1 Ti, edges with 3 La and 2 Ti, and corners with 2 La and 2 Ti (Ti–O–Ti 127 to 148°).", "The TiO₂ in the mixture lies 14 meV per atom below its usual form, which is in space group P4_2/mnm (COD 9001681).", "The relaxed crystal is itself among the listed phases, one built by analogy with a form of Nd₂Ti₄O₁₁.", "No moments survive from a start with parallel spins.", "The band gap is indirect, from a point near k = (0.16, 0, 0.27) to the zone-boundary point k = (1, 0, 0). The least direct gap lies at the zone-boundary point k = (1, 0, 0). Here k is in the reciprocal axes of the conventional cell."]}, "run_times": {"relaxation_and_ground_state": ["The learned potential PET-MAD, first guess at the structure, which DFT may not use (34 atoms): 15 s on 4 vCPUs (AMD EPYC).", "r²SCAN single point, 2 runs (34 atoms): 9 s (30 k-points, spin-polarised) and 16 s (120 k-points) on 16 vCPUs (AMD EPYC).", "r²SCAN relaxation (34 atoms, 30 k-points, 7 steps): 18 s on 16 vCPUs (AMD EPYC).", "r²SCAN single point with band energies, 3 runs (34 atoms, 30 k-points): from 8 s (bands at 10 k-points) to 18 s (bands at 52 k-points) on 16 vCPUs (AMD EPYC), summing to 38 s.", "Together these used 23 vCPU-minutes."]}}